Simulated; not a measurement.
{"material": "amorphous SiO₂/largely crystalline HfO₂ with an oxide layer of 75% Po and 25% Ta", "family": "dipole layers between amorphous silica and largely crystalline hafnia", "design": {"dopant": "Po", "codopant": "Ta", "share": 25}, "added_cations_1e14_per_cm2": {"Po": 5.44, "Ta": 1.81}, "method": "Learned potentials made this structure. NEP89 quenched the two films, and PET-MAD relaxed them, and then, with every mass set to 25 u, melted the middle of the stack at 5000 K, held it at 3200 K for 4.5 ps, cooled it to 1400 K in 9 ps and then to 100 K, and relaxed it. r²SCAN at 500 eV (PAW, Γ point, dipole correction) then relaxed it for up to 12 steps, towards 0.12 eV/Å. Atoms tagged 0 stayed where the potentials put them, and those tagged 2 moved as one body. The undoped stacks' and crystalline oxides' values were calculated beforehand in the DFT code, with the same PAW files. A threshold shift is the vacuum step of a blank, which is the same stack with a layer of HfO₂, less this stack's.", "check_against_measurements": "This method missed its check: for six elements, differences between mean shifts were 0.32 V off, where 0.25 was allowed and predicting no change gives 0.44. That supports a large change's direction, and not its size. The other quantities are unchecked. No measured shift was compared for Po.", "limits": "There is no silicon channel, gate metal or fixed charge, and the layer was put at the interface by hand. The potentials have no explicit long-range electrostatics. PET-MAD's energies favour large dipoles more than r²SCAN's do, so it probably exaggerates differences between layers. The slab's free faces can set its gap. The melt's height is fixed by an assumed volume for each oxide, which the added thickness mostly repeats.", "note": "This is one small glass. Its step scatters from glass to glass by 0.6 to 1.2 V, depending on the layer, so only the mean of many is a prediction. A state's shares are as the DFT code divides it among the atoms, and another division would give other shares.", "zero_of_the_shifts": "The blank only adds HfO₂ to HfO₂, which should shift nothing, yet its vacuum step lies 0.26 ± 0.05 V from that of the stack with no layer, for an unknown cause. So the zero of these shifts is unsure by about that much, and those from the blank were mostly more negative than the measured ones.", "threshold_shift_of_all_cells_V": {"mean": -0.857, "standard_error": 0.063, "cells": 126, "mean_from_the_stack_with_no_layer": -0.587}, "r2SCAN": {"vacuum_step_hafnia_less_silica_eV": -1.593, "slab_gap_eV": 3.34, "highest_filled_state_shares": {"O": 0.94, "Si": 0.04, "Hf": 0.0, "Po": 0.02, "Ta": 0.0}, "lowest_empty_state_shares": {"O": 0.49, "Si": 0.01, "Hf": 0.07, "Po": 0.39, "Ta": 0.04}, "threshold_shift_V": 0.586, "largest_force_left_eV_per_angstrom": 0.103, "dopants": {"Po": {"effective_coordination_number": 4.38, "oxygen_bond_angstrom": 2.143, "share_of_its_oxygens_on_Si": 0.29, "share_of_its_oxygens_on_Hf": 0.43}, "Ta": {"effective_coordination_number": 5.11, "oxygen_bond_angstrom": 1.936, "share_of_its_oxygens_on_Si": 0.18, "share_of_its_oxygens_on_Hf": 0.55}}, "Si_O_Si_bridges": 43, "oxygens_on_one_Si": 10, "O_O_bonds": 0}, "structure_from_the_learned_potentials": {"cell_angstrom": [10.5, 10.5, 30.0], "elements": "O Si O Si O O O O O O Si O Si O O O O Si O Si O O O Si O O Si O O O O Si Si Si O O Si O Si O O O O O O O Si Si Si O Si O Si Si O Si O O O O Si O Si Si O O O O O O Si O O Hf O O Hf Hf Hf Hf O Hf O O Hf O Hf Hf Hf Hf O Hf O O O Hf O O Hf Hf O O O O O O O O O O O Hf Hf O O O O O Hf O Hf Hf O Hf Hf O O O Hf O O O O O O O Hf O O O O O O O Po O O O O Po O O O O Ta O O Po O O O O O Po O Po Po O Ta", "tags": "0111001110100100101001000110011000001110001100011101000001111011111110112112122221121222211112211221122221221212112122212112111222211211111212111111111111111111111111111", "positions_angstrom": [[3.092, 1.121, 7.801], [0.747, 9.241, 10.611], [5.387, 6.123, 9.912], [6.096, 9.442, 12.372], [2.183, 6.984, 6.01], [3.866, 6.94, 8.05], [3.959, 2.399, 10.869], [0.247, 7.696, 10.479], [2.366, 1.153, 12.415], [9.058, 6.115, 8.719], [2.032, 10.273, 13.2], [5.565, 9.463, 7.642], [1.804, 0.98, 8.766], [0.355, 5.148, 10.342], [3.583, 2.873, 5.987], [0.832, 9.074, 6.648], [1.617, 2.074, 9.923], [8.568, 6.41, 7.208], [1.776, 9.995, 9.576], [7.041, 9.083, 8.204], [3.903, 4.361, 8.284], [7.841, 6.659, 11.311], [1.005, 6.893, 8.321], [4.42, 4.039, 6.77], [9.868, 6.897, 6.319], [5.619, 7.966, 11.906], [5.374, 1.711, 11.1], [9.535, 0.22, 5.64], [8.294, 2.97, 8.269], [5.97, 9.629, 14.01], [3.233, 9.349, 13.775], [8.001, 0.454, 6.173], [0.483, 0.132, 6.375], [3.167, 1.306, 6.196], [6.786, 10.088, 5.435], [8.024, 4.979, 6.586], [1.657, 5.218, 11.346], [5.899, 5.211, 12.254], [9.819, 4.489, 16.119], [7.524, 7.674, 7.45], [7.779, 2.079, 5.994], [0.487, 0.898, 7.822], [7.291, 9.216, 9.779], [10.205, 2.957, 15.67], [7.997, 10.326, 7.702], [5.934, 3.531, 6.976], [3.774, 6.914, 6.406], [7.676, 2.572, 9.738], [2.427, 2.32, 11.315], [1.292, 9.347, 12.119], [7.532, 3.424, 6.918], [1.341, 6.161, 12.614], [3.947, 5.738, 9.157], [5.308, 9.598, 6.046], [4.627, 8.132, 5.694], [0.841, 7.464, 6.797], [4.285, 0.281, 5.628], [6.11, 2.086, 9.689], [6.12, 2.516, 12.33], [9.832, 9.956, 10.491], [8.281, 10.182, 10.684], [4.343, 5.45, 5.942], [10.452, 6.449, 9.477], [6.262, 6.552, 11.272], [7.784, 3.796, 10.813], [1.957, 1.861, 16.902], [1.932, 3.72, 11.911], [2.867, 5.702, 10.359], [8.319, 1.272, 10.412], [1.712, 0.873, 5.563], [6.949, 3.952, 12.209], [5.3, 0.148, 11.553], [3.673, 3.162, 22.558], [6.527, 8.508, 18.942], [7.436, 3.22, 18.985], [8.874, 8.408, 24.513], [6.333, 1.333, 18.956], [10.171, 3.157, 24.141], [2.259, 8.41, 23.04], [4.923, 3.158, 24.143], [6.394, 10.158, 22.751], [1.402, 1.248, 18.941], [7.684, 9.822, 12.151], [8.923, 6.657, 22.555], [9.016, 10.329, 20.448], [8.874, 1.41, 24.513], [10.17, 6.657, 24.141], [10.172, 10.157, 24.142], [7.508, 1.408, 23.037], [1.177, 5.03, 19.152], [5.228, 10.118, 18.784], [3.739, 3.102, 20.396], [9.466, 8.189, 17.269], [8.923, 10.157, 22.556], [3.625, 8.411, 24.516], [6.424, 4.982, 18.908], [6.709, 1.414, 16.98], [3.624, 4.914, 24.517], [2.258, 4.911, 23.041], [3.819, 6.777, 20.415], [10.384, 5.478, 14.986], [0.815, 4.908, 24.563], [3.624, 1.411, 24.516], [8.874, 4.909, 24.514], [1.146, 6.66, 22.752], [7.925, 6.898, 14.65], [8.924, 3.158, 22.555], [6.067, 8.407, 24.561], [7.708, 1.433, 20.928], [6.396, 3.157, 22.752], [10.088, 1.696, 19.875], [4.922, 10.157, 24.142], [3.725, 2.799, 16.689], [8.087, 8.424, 20.801], [6.066, 1.408, 24.564], [5.188, 8.379, 20.629], [1.145, 3.158, 22.754], [1.145, 10.16, 22.753], [7.509, 4.908, 23.038], [2.141, 3.203, 19.078], [2.258, 1.409, 23.041], [8.968, 6.536, 20.454], [1.173, 0.323, 14.469], [7.508, 8.408, 23.038], [3.892, 10.072, 20.394], [2.484, 4.987, 20.929], [4.944, 4.833, 20.228], [3.673, 10.159, 22.557], [4.922, 6.657, 24.141], [6.394, 6.657, 22.751], [3.674, 6.661, 22.557], [7.674, 4.935, 20.929], [0.237, 9.645, 19.814], [0.816, 8.408, 24.565], [2.887, 7.941, 16.633], [2.435, 1.366, 20.858], [8.823, 3.165, 20.464], [5.65, 5.194, 17.088], [2.632, 8.364, 20.904], [0.816, 1.407, 24.565], [9.04, 0.512, 15.406], [6.066, 4.907, 24.563], [0.261, 0.16, 17.476], [3.086, 4.709, 16.563], [9.817, 6.518, 13.282], [0.044, 4.718, 17.549], [5.321, 3.339, 15.295], [4.367, 1.071, 15.557], [4.688, 2.729, 18.424], [6.306, 1.559, 15.041], [4.985, 1.451, 20.572], [4.996, 6.973, 18.616], [4.785, 6.985, 15.374], [7.606, 6.606, 18.976], [0.203, 1.157, 15.824], [7.749, 10.248, 18.954], [2.626, 10.203, 18.824], [0.813, 8.556, 18.167], [8.183, 4.604, 16.34], [6.649, 8.516, 16.92], [2.642, 6.361, 18.688], [0.151, 6.943, 19.445], [10.145, 4.699, 20.426], [4.365, 9.073, 15.471], [7.803, 4.059, 13.594], [8.378, 8.759, 15.609], [6.667, 5.262, 15.07], [10.119, 8.239, 14.248], [3.912, 6.338, 17.039]]}, "structure_after_r2SCAN": {"cell_angstrom": [10.5, 10.5, 30.0], "elements": "O Si O Si O O O O O O Si O Si O O O O Si O Si O O O Si O O Si O O O O Si Si Si O O Si O Si O O O O O O O Si Si Si O Si O Si Si O Si O O O O Si O Si Si O O O O O O Si O O Hf O O Hf Hf Hf Hf O Hf O O Hf O Hf Hf Hf Hf O Hf O O O Hf O O Hf Hf O O O O O O O O O O O Hf Hf O O O O O Hf O Hf Hf O Hf Hf O O O Hf O O O O O O O Hf O O O O O O O Po O O O O Po O O O O Ta O O Po O O O O O Po O Po Po O Ta", "tags": "0111001110100100101001000110011000001110001100011101000001111011111110112112122221121222211112211221122221221212112122212112111222211211111212111111111111111111111111111", "positions_angstrom": [[3.092, 1.121, 7.801], [0.724, 9.243, 10.553], [5.41, 6.101, 9.86], [6.057, 9.428, 12.296], [2.183, 6.984, 6.01], [3.866, 6.94, 8.05], [3.876, 2.278, 10.66], [0.19, 7.7, 10.46], [2.334, 1.204, 12.391], [9.058, 6.115, 8.719], [2.003, 10.291, 13.118], [5.565, 9.463, 7.642], [1.804, 0.98, 8.766], [0.371, 5.141, 10.319], [3.583, 2.873, 5.987], [0.832, 9.074, 6.648], [1.509, 2.07, 9.911], [8.568, 6.41, 7.208], [1.783, 9.983, 9.542], [7.041, 9.083, 8.204], [3.903, 4.361, 8.284], [7.816, 6.622, 11.311], [1.005, 6.893, 8.321], [4.42, 4.039, 6.77], [9.868, 6.897, 6.319], [5.59, 7.95, 11.843], [5.302, 1.642, 10.932], [9.535, 0.22, 5.64], [8.294, 2.97, 8.269], [5.901, 9.664, 13.919], [3.247, 9.429, 13.644], [8.001, 0.454, 6.173], [0.483, 0.132, 6.375], [3.167, 1.306, 6.196], [6.786, 10.088, 5.435], [8.024, 4.979, 6.586], [1.667, 5.24, 11.334], [5.814, 5.214, 12.196], [9.509, 4.502, 15.938], [7.524, 7.674, 7.45], [7.779, 2.079, 5.994], [0.487, 0.898, 7.822], [7.287, 9.206, 9.776], [9.831, 2.974, 15.438], [7.997, 10.326, 7.702], [5.934, 3.531, 6.976], [3.774, 6.914, 6.406], [7.638, 2.537, 9.697], [2.391, 2.325, 11.249], [1.264, 9.361, 12.05], [7.532, 3.424, 6.918], [1.267, 6.155, 12.587], [3.947, 5.738, 9.157], [5.308, 9.598, 6.046], [4.627, 8.132, 5.694], [0.841, 7.464, 6.797], [4.285, 0.281, 5.628], [6.094, 2.004, 9.556], [5.957, 2.499, 12.173], [9.816, 9.978, 10.415], [8.273, 10.177, 10.675], [4.343, 5.45, 5.942], [10.453, 6.441, 9.46], [6.238, 6.546, 11.226], [7.67, 3.787, 10.744], [1.721, 1.97, 16.555], [2.003, 3.744, 11.873], [2.884, 5.744, 10.368], [8.268, 1.28, 10.465], [1.712, 0.873, 5.563], [6.813, 3.911, 12.118], [5.276, 0.098, 11.426], [3.418, 3.274, 22.212], [6.296, 8.618, 18.61], [7.165, 3.328, 18.686], [8.618, 8.52, 24.166], [6.107, 1.437, 18.648], [9.915, 3.269, 23.795], [2.004, 8.522, 22.694], [4.667, 3.27, 23.796], [6.139, 10.27, 22.404], [1.148, 1.368, 18.605], [7.662, 9.794, 12.135], [8.667, 6.769, 22.209], [8.782, 10.444, 20.108], [8.618, 1.522, 24.166], [9.915, 6.769, 23.794], [9.916, 10.269, 23.795], [7.252, 1.52, 22.691], [0.921, 5.11, 18.896], [4.985, 10.229, 18.435], [3.508, 3.193, 20.058], [9.371, 8.263, 16.89], [8.667, 10.268, 22.209], [3.369, 8.522, 24.17], [6.196, 5.1, 18.589], [6.613, 1.568, 16.692], [3.369, 5.026, 24.17], [2.003, 5.023, 22.695], [3.572, 6.882, 20.078], [10.12, 5.513, 14.849], [0.559, 5.02, 24.217], [3.369, 1.523, 24.169], [8.619, 5.021, 24.167], [0.89, 6.772, 22.406], [7.716, 6.91, 14.341], [8.669, 3.27, 22.208], [5.812, 8.519, 24.214], [7.461, 1.545, 20.579], [6.14, 3.269, 22.406], [9.84, 1.811, 19.548], [4.666, 10.269, 23.796], [3.5, 2.884, 16.342], [7.836, 8.534, 20.46], [5.811, 1.519, 24.217], [4.933, 8.49, 20.286], [0.89, 3.27, 22.407], [0.89, 10.272, 22.406], [7.253, 5.02, 22.691], [1.906, 3.305, 18.767], [2.002, 1.521, 22.695], [8.72, 6.654, 20.118], [1.073, 0.267, 14.359], [7.252, 8.52, 22.691], [3.642, 10.186, 20.045], [2.24, 5.098, 20.599], [4.694, 4.926, 19.887], [3.418, 10.271, 22.211], [4.666, 6.769, 23.795], [6.139, 6.769, 22.404], [3.418, 6.773, 22.21], [7.417, 5.063, 20.574], [-0.003, 9.744, 19.504], [0.561, 8.52, 24.218], [2.664, 8.048, 16.37], [2.19, 1.46, 20.513], [8.581, 3.28, 20.125], [5.335, 5.201, 16.808], [2.369, 8.467, 20.53], [0.561, 1.519, 24.219], [8.856, 0.474, 14.963], [5.811, 5.019, 24.217], [-0.045, 0.303, 17.195], [2.809, 4.784, 16.223], [9.688, 6.478, 13.083], [-0.263, 4.666, 17.372], [5.066, 3.398, 14.942], [4.236, 1.098, 15.368], [4.419, 2.765, 18.088], [6.146, 1.658, 14.788], [4.749, 1.55, 20.261], [4.748, 7.064, 18.285], [4.576, 7.06, 15.13], [7.381, 6.729, 18.618], [-0.043, 1.202, 15.538], [7.516, 10.34, 18.619], [2.38, 10.323, 18.468], [0.647, 8.624, 17.905], [7.891, 4.702, 16.196], [6.4, 8.634, 16.608], [2.368, 6.45, 18.371], [-0.084, 7.038, 19.12], [9.896, 4.823, 20.176], [4.307, 9.172, 15.389], [7.598, 3.965, 13.533], [8.269, 8.788, 15.245], [6.429, 5.328, 14.84], [9.937, 8.26, 13.958], [3.634, 6.398, 16.729]]}, "run_times": ["melt and quench of 2 cells with the learned potential PET-MAD, 64 runs (169 atoms): 2,143 to 4,948 s each on 4 vCPUs (AMD EPYC, Intel Xeon).", "r²SCAN relaxation, 128 runs (169 atoms): 543 to 2,041 s each on 16 vCPUs (AMD EPYC, Intel Xeon).", "HSE06 single point, 4 runs (169 atoms): 779 to 1,603 s each on 16 vCPUs (AMD EPYC)."]}